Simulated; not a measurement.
{"formula": "K3LiSi4", "space_group": "Pnma", "property": "lattice thermal conductivity", "of": {"temperature_K": 600}, "method": {"name": "the phonons' Boltzmann equation with three-phonon, four-phonon and isotope scattering, and wave-like tunnelling between branches, on forces from r²SCAN", "program": "The DFT code, phono3py 4.13 and FourPhonon 1.3, with our own scripts for the force constants", "known_error": "In our tests near 300 K, some in PBEsol, crystals that were too anharmonic for this method or had imaginary modes came out at 0.3 to 4 times the measured value."}, "notes": ["The crystal is taken as perfectly ordered, and any mixing of its elements on one kind of site, as in a solid solution, would usually lower the conductivity, and greatly if their masses differ widely.", "An element's sites are numbered in the order in which the structure lists them.", "Wavevectors q are in the reciprocal axes of the conventional cell.", "The remaining notes are on the crystal's structure and ground state.", "The gap in r²SCAN is typically 20 to 30% too narrow, by our tests."], "caution": "Some of these results are doubtful; see the notes after them.", "values": {"conductivity_W_per_m_K": null}, "structure": {"cell": {"a": 7.636, "b": 9.715, "c": 12.281}, "sites": [["K", "4c", 0.1529, 0.25, 0.4006], ["K", "8d", 0.1559, 0.054, 0.6933], ["Li", "4a", 0, 0, 0], ["Si", "4c", 0.0124, 0.25, 0.916], ["Si", "4c", 0.1387, 0.25, 0.0982], ["Si", "8d", 0.2162, 0.6285, 0.4507]], "relaxed_in": "r²SCAN", "starting_structure": "a calculated one from the Materials Project"}, "ground_state": {"method": "r²SCAN", "program": "dft", "energy_above_hull_meV_per_atom": 4, "magnetic_order": "none"}, "notes_on_the_results": {"notes": ["The conductivity isn't settled, since in displacements as large as thermal motion's at 600 K the cubic forces are 32.0% of the harmonic ones, and we trust force constants of the lattice at rest only up to 30%. The fitted force constants give no imaginary phonon.", "Its phonons' widths are on average 12.2% of their frequencies, where we trust this perturbation theory only up to 8%. Without four-phonon scattering, whose calculated rates are unsure once they are so high, the mean width would be 7.6%. The solution itself came to 0.41 W/(m K), as a mean over directions. That and the figures below may be far off, and count as no values. In our tests, crystals that were too anharmonic mostly came out at 0.4 to 0.9 times their measured conductivities, but CuI at 4 times. The force constants were fitted to the forces in 46 randomly displaced supercells, with Born charges found by perturbation theory with r²SCAN.", "By direction, the solution came to 0.41 W/(m K) along a, 0.43 along b and 0.38 along c.", "The heat capacity is 1.42 MJ/(m³ K). In displacements as large as classical thermal motion's, the cubic forces are 32% of the harmonic ones. The strongest bonds set that figure, which says little of a loosely held atom. Over all the modes, most of which carry little heat, the phonons' widths are on average 12.2% of their frequencies, and would be 7.6% without four-phonon scattering. Four-phonon collisions make 18% of the scattering of those that carry the heat.", "Half of the heat is carried by phonons below 35 cm⁻¹, and nine tenths below 96, in a spectrum that reaches 498 and whose widest gap runs from 385 to 463. Half is carried by free paths of over 3.7 nm, in modes that hold 0.57% of the heat capacity. Half is carried by phonons that are faster than 2.1 km/s, and half by those that live longer than 1.6 ps. These medians follow whichever modes still carry the heat, so more scattering can raise them.", "By frequency, in steps of 20 cm⁻¹ from zero, the shares of the heat are 17, 43, 18, 7, 5, 3 and 2%, with 4% above 140. By branch, counted from the lowest at each wavevector, the first 6 carry 16, 23, 18, 12, 6 and 3%, and the other 90 together 22%.", "These are the 8 modes with the largest shares of the heat on this mesh of 175 wavevectors, each with its number of equivalent wavevectors, its frequency, speed and lifetime, and their joint share: branch 3 at q = (1/7, 0, 0), ×2, 28 cm⁻¹, 4.4 km/s, 4.0 ps, 4.5%; branch 2 at q = (0, 0, 1/5), ×2, 13 cm⁻¹, 2.4 km/s, 16 ps, 4.5%; branch 4 at q = (1/7, 0, 1/5), ×4, 35 cm⁻¹, 3.9 km/s, 3.0 ps, 4.3%; branch 3 at q = (0, 0, 1/5), ×2, 24 cm⁻¹, 4.2 km/s, 4.6 ps, 3.9%; branch 2 at q = (1/7, 0, 0), ×2, 15 cm⁻¹, 2.3 km/s, 12 ps, 3.9%; branch 2 at q = (1/7, 0, 1/5), ×4, 21 cm⁻¹, 2.5 km/s, 4.2 ps, 2.5%; branch 3 at q = (0, 1/5, 0), ×2, 30 cm⁻¹, 4.1 km/s, 2.2 ps, 2.4%; branch 1 at q = (1/7, 1/5, 1/5), ×8, 24 cm⁻¹, 2.2 km/s, 2.5 ps, 2.2%. The modes nearest Γ also stand for the longer waves that the mesh misses, so their shares, and those of the lowest frequencies, depend on the mesh. The four-phonon rates are sampled at random, so the lifetime and share of a mode that is scattered mostly that way can be far off.", "It would be 11% higher without four-phonon scattering, the same with one isotope of each element, and the same by relaxation times, which treat every collision as resisting the flow. Tunnelling between modes gives 59% of it, or 0.24 W/(m K), which is left out of the shares of the heat above. Our own correction for the longest sound waves, which phono3py's mesh samples poorly, gives 7% of the conductivity. In grains of 100 nm, whose walls scatter every phonon, it is 0.40 W/(m K), or 98% as much. That includes 0.24 W/(m K) of tunnelling, which was calculated again with the walls' scattering added to the modes' widths. Of the heat in those grains, tunnelling aside, half is carried below 35 cm⁻¹ and nine tenths below 101, and the lowest three branches carry 55%. With tunnelling, the conductivity within such a grain is 0.39 W/(m K) along a, 0.43 along b and 0.37 along c. Tunnelling isn't calculated again for the mean values without four-phonon scattering and with one isotope of each element, but is held at 0.24 W/(m K).", "By the fitted force constants, the lowest optical mode at Γ is 28 cm⁻¹, moving the atoms mostly along b, with 53% of its kinetic energy on K (45% on K2) and 43% on Si (23% on Si3); and the lowest mode of the waves that double the cell, at q = (0, 0, 1/2), is 20 cm⁻¹, moving the atoms mostly along b, with 53% of its kinetic energy on K (39% on K2 and 14% on K1) and 44% on Si (23% on Si3 and 11% on Si2). Under 40 cm⁻¹ the fit can be off by tens of cm⁻¹, and can hide a weak instability. A mode can be low because its atoms are heavy, so these shares needn't show which atom is held most loosely.", "At 600 K its phonons are strongly damped. Heat then also shifts their frequencies, which is left out, and can change the value by a third or more.", "A separate calculation of its harmonic spectrum, by frozen waves, found no imaginary mode at its own wavevectors."]}, "run_times": {"this_property": ["Drawing of randomly displaced supercells: 3 s on 4 vCPUs (AMD EPYC).", "r²SCAN single point, 50 runs: from 10 s (160 atoms, 1 k-point) to 81 s (160 atoms, 2×2×2 k-mesh) on 16 vCPUs, summing to 19 min.", "r²SCAN DFPT permittivity and Born charges with their ground state (32 atoms, 24 k-points, further k-points of its own for the field's response): 77 s on 16 vCPUs (AMD EPYC).", "phono3py and FourPhonon, phonon Boltzmann transport with three-phonon scattering and randomly sampled four-phonon processes, after a fit of force constants to given forces (32 atoms, 175 three-phonon q-points): 7.5 min on 16 vCPUs (AMD EPYC).", "Together these used 7.4 vCPU-hours."]}}